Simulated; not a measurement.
{"formula": "BiGa2OF7", "space_group": "Imm2", "property": "a calculation that gave no result", "of": {"calculation": "a search for hops corrected by DFT", "settings": {"ion": "F", "by": "vacancy", "directions": 1}}, "method": {"name": "a search for hops corrected by DFT, for the crystal as relaxed in r²SCAN", "program": "UPET 0.3.1, and the DFT code"}, "notes": ["The remaining notes are on the crystal's structure and ground state.", "With spin–orbit coupling a gap in r²SCAN is usually too narrow, so it needn't be nearer the real one than the gap without."], "structure": {"cell": {"a": 5.9, "b": 7.218, "c": 7.317}, "sites": [["Bi", "2a", 0, 0, 0], ["Ga", "4c", 0.2466, 0, 0.4572], ["O", "2a", 0, 0, 0.2912], ["F", "2a", 0, 0, 0.6398], ["F", "2b", 0, 0.5, 0.1263], ["F", "2b", 0, 0.5, 0.7893], ["F", "8e", 0.2498, 0.2396, 0.9799]], "relaxed_in": "r²SCAN", "starting_structure": "a calculated one, made by putting other elements into a structure from the Materials Project or the Crystallography Open Database and relaxing it with the learned potential PET-OMat"}, "ground_state": {"method": "r²SCAN", "program": "dft", "energy_above_hull_meV_per_atom": 66, "magnetic_order": "none"}, "notes_on_the_results": {"notes": ["No barrier is given for F by vacancies, since one candidate hop's saddle wasn't reached or wasn't sought, and the learned potential's rough energy halfway along it, 0.15 eV in this supercell, leaves open that this hop gives a lower path, once 0.46 eV is allowed for that energy's error. The search ran in the learned potential PET-MAD, in a supercell of 88 atoms that repeats every 11.8 Å, with the crystal's lattice held. The vacancy is made by removing F⁻, against a uniform background charge. As the potential relaxes it in this supercell, without DFT, the vacancy is spread out, with 2 F atoms off their sites in place of 3, whose sites span 4.78 Å. It is 0.82 eV higher at F1 and 1.09 eV higher at F3. A plain vacancy at F2 or F4 isn't stable. In r²SCAN, the spread-out form on F2/F4/F4 is the lowest, and F1 is 0.82 eV higher. Energies are counted from the vacancy's lowest form, and the potential's values, in the same supercell, are in brackets. Those values, all of the potential's other figures below and the lengths of the hops come from structures that the potential relaxed and DFT didn't. The vacancy's hop calculated in r²SCAN is one from the spread-out form on F2/F4/F4 to the spread-out form on F2/F4/F4, in which 5 atoms move, but not in step, by 3.44, 1.42, 1.25, 1.22 and 1.22 Å, with its saddle at 0.82 eV (0.76). The potential's own energies, on structures that it relaxed and DFT didn't, give 0.76 eV in this supercell. Taken as they stand, DFT's give a path in all three directions at 0.82 eV. That figure is at best an upper limit, and doesn't count as a value. In the supercell the potential has 0.76 eV for the saddle that limits its own easiest path, and on the same structures, with no atom moved, a second potential, PET-OMat, has 0.66 eV.", "The remaining notes are on the crystal's structure and ground state.", "Without spin–orbit coupling, a wide gap in r²SCAN of an oxide of Bi is typically within about 10% of the measured edge of absorption."]}, "run_times": {"this_calculation": ["The learned potential PET-MAD, relaxations and nudged elastic bands for a vacancy's hops, then single points of the smaller cell in PET-OMat (87 atoms, at least 9 paths, minima and saddles relaxed again with 263 atoms): 4.5 h on 16 vCPUs (AMD EPYC).", "The learned potential PET-MAD, finite-difference Hessian to precondition DFT's steps, 3 runs (87 atoms): 2.1 to 2.2 min each on 4 vCPUs (AMD EPYC), summing to 6.5 min.", "r²SCAN single point, 6 runs (87 atoms, 1 k-point, charged cell): 27 to 65 s each on 4 vCPUs, summing to 4.7 min.", "Together these used 73 vCPU-hours."]}}